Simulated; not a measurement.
{"formula": "Ca5GeSe6", "space_group": "C2/m", "property": "Bader charges", "method": {"name": "r²SCAN+rVV10, with Bader's analysis of the density", "program": "our DFT code", "known_error": "In our tests on over 100 crystals, our DFT code's and VASP's mean charges of an element differed by 0.01 e in the median, and by about 0.3 e at most, in perchlorates, where our DFT code's match a calculation with all the electrons."}, "notes": ["A Bader charge is not an oxidation state: in a salt it's usually smaller, and in an alloy it also counts how the atoms share the space.", "Our own script averages the atoms' charges, and gives any maximum of the density on a bond between two like atoms of a non-metal or metalloid to those atoms.", "The remaining notes are on the crystal's structure and ground state.", "The gap in r²SCAN+rVV10 is typically 20 to 30% too narrow, by our tests."], "structure": {"cell": {"a": 7.191, "b": 12.453, "c": 7.19, "beta": 109.47}, "sites": [["Ca", "2a", 0, 0, 0], ["Ca", "4g", 0, 0.3338, 0], ["Ca", "4h", 0, 0.1667, 0.5], ["Ge", "2d", 0, 0.5, 0.5], ["Se", "4i", 0.2543, 0, 0.7459], ["Se", "8j", 0.2461, 0.3361, 0.7469]], "relaxed_in": "r²SCAN+rVV10", "starting_structure": "a calculated one from the Alexandria database"}, "values": {"mean_charges_e": {"Ca": 1.49, "Ge": 0.8, "Se": -1.38}, "mean_basin_volumes_Å3": {"Ca": 13.7, "Ge": 18.8, "Se": 36.0}}, "ground_state": {"method": "r²SCAN+rVV10", "program": "our DFT code", "energy_above_hull_meV_per_atom": 40, "magnetic_order": "none"}, "run_times": {"this_property": ["Our DFT code, r²SCAN+rVV10 single point with Bader charges (12 atoms, 135 k-points): 13 s on 16 vCPUs (AMD EPYC)."]}}